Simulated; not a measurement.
{"step": "MoF5* → MoF4* + F*", "covered_by": "Si*, 21 in the cell, or 16.9 a nm²", "face": "tetragonal MoSi₂(112)", "about": "Part of a network of reactions for the thermal atomic layer deposition of MoSi2 on itself. The slab was cut from the crystal at rev-vdW-DF2's lattice (a = 3.215, c = 7.867 Å), and is 8.3 Å thick, with its lowest 57% of atoms held and Si outermost. In rev-vdW-DF2 it had the lowest surface energy of 19 endings of 9 low-index faces that aren't polar, each in its smallest cell, at chemical potentials midway between those of the film's equilibria with its two neighbouring solids. In rev-vdW-DF2's tests of this slab with Cl, CO and an adatom, a finer k-mesh than the energies' moved an energy of adsorption by up to 0.02 eV (1.8%), a wider cell (where the site was the same) by 0.03 eV (2.3%), and more held layers by 0.09 eV (7.4%), where the percentages are of those energies' mean size. Its outer atoms shift off their symmetric places, in patterns that lie within 0.02 eV a cell of one another. The film is taken to be this form of the crystal, though it may grow in another, or be amorphous.", "method": "Plane-wave PAW DFT in our DFT code. rev-vdW-DF2 made the structures and vibrations, from starts that learned potentials proposed, and r²SCAN+rVV10, optB88-vdW and RPBE are single points on those structures. optB88-vdW is close kin to rev-vdW-DF2, so their agreement shows little. RPBE has no dispersion, so it binds large fragments too weakly, to the slab and to each other. A star marks what is adsorbed. Energies are electronic, with no zero-point energy unless they say so. PET-MAD ran with D3 dispersion. The slab is Mo24Si60, with its lowest 48 atoms held, in a cell of 1.24 nm² by 27.5 Å, with a dipole correction. Its k-mesh is 2×2 shifted for structures and 3×3 for energies, which are extrapolated from a Gaussian smearing of 0.2 eV. Each energy had a search for lower electronic states. rev-vdW-DF2's also tested for a magnet, and the other methods have spin only where it found one. In a bond or a structure the slab's atoms are marked (s) and the layer's (l), and z is from the slab's highest atom under the layer alone. Atoms count as bonded within 1.22 times the sum of their covalent radii plus 0.1 Å, and hollows of different stacking aren't told apart. Wavenumbers are with the slab held still, so by the reduced mass the stretch of a bond to one of its atoms is too low, by up to about half where that atom is much the lighter. The layer is held still too, so the stretch of a heavy atom's bond to one of its light atoms can be several times too low. The layer serves as the surface. Its atoms stay near their places in the lowest arrangement found in which all touch the slab, and none of the slab's moves by over about 1.8 Å. Each energy is taken against that layer alone. Whatever the equation names is added to the whole layer. Whether such a layer would form, or last at a process's temperature, isn't tested here. Each reactant and product is at its lowest found, in a cell of its own with the whole layer.", "the_layer_alone_in_rev-vdW-DF2": {"copies_by_their_bonds": {"Si to 1 Si": 10, "Si to 1 Mo and 2 Si": 5, "Si to 1 Mo and 3 Si": 2, "no bond to the slab": 2, "Si to 1 Mo and 1 Si": 1, "Si to 1 Mo and 4 Si": 1}, "contacts_of_bonding_length_between_copies": {"Si–Si": 33}, "it_rebuilds_the_face": "It moves atoms of the slab by up to about 1.6 Å."}, "search": "The learned potential PET-MAD began 18 scans and 40 guesses with the bonds half made, and refined the lowest. DFT tried 3 of its lowest paths, and a lower one may exist. Moves between sites are taken to be faster than the step.", "known_errors": ["Against 15 barriers of small molecules on Ru, Rh, Ir and NiAl, derived from measurements (three are those of functionals that match molecular beams, one of them RPBE), the mean absolute error was 0.41 eV (46% of the mean size) in rev-vdW-DF2, 0.50 (55%) in r²SCAN+rVV10, 0.35 (39%) in optB88-vdW and 0.16 (18%) in RPBE. On average rev-vdW-DF2 put the 7 from the gas 0.56 eV (77%) too low, the 5 splittings on the surface 0.29 eV (31%) too low and the 3 recombinations 0.28 eV (22%) too high. In rev-vdW-DF2, 29 differences between them of over 0.2 eV (0.87 on average) were 58% off, and 86% had the right sign. So rev-vdW-DF2 missed our pass mark (0.2 eV and 25%, with differences under 50% off and 85% right in sign). RPBE met it. Trends between faces are barely tested. No measured case had a halogen, a precursor or a large ligand, or was on Mo or a silicide.", "In all 26 whole reactions that were checked against tabulated enthalpies (of metal halides, carbonyls and RuO₄), all four methods put the way from the gaseous precursor to the film too far uphill, by a mean 1.6 to 1.9 eV a molecule (47% to 57% of the mean size). Their spread doesn't show this error, and how it's shared among the steps is unknown.", "That check is of clean faces. Among spectators only two values were checked, water's binding among O on Ru and CO's barrier to burning among O on Rh (with 0.44 of a layer, against the measured 0.5), and the mean absolute error was 0.18 eV (20% of the mean size) in rev-vdW-DF2, 0.33 (37%) in r²SCAN+rVV10, 0.18 (21%) in optB88-vdW and 0.27 (30%) in RPBE. These are too few for a pass.", "A lower arrangement may exist. A fragment that is no step's reactant has seldom had such a start.", "Of 161 random states and tops on covered faces, a search twice as long from another seed found one lower by over 0.1 eV for 29 (18%), by 1.12 eV at most, and only a higher one for 25. It found one for 1 of the 2 that had none.", "In 14 random cases with no spin in the narrower cells, VASP's r²SCAN+rVV10 gave the saddles' heights over their two ends within 0.008 eV of this program's on average (1.0% of their mean size), and 0.04 eV at worst."], "outcome": "On the lowest proposed path DFT found no saddle, and its start relaxed straight to the products. The top is no stationary point: DFT relaxed it with its reacting coordinates held where PET-MAD's path was highest, and with springs on any other bond within the adsorbate that was about to part.", "top_above_the_reactants_eV": {"covered": {"rev-vdW-DF2": 0.01, "r²SCAN+rVV10": -0.04, "optB88-vdW": 0.02, "RPBE": -0.02, "range": "0.06 eV, of values near zero (0.06 eV without RPBE)"}, "clean": {"rev-vdW-DF2": 0.16, "r²SCAN+rVV10": 0.27, "optB88-vdW": 0.16, "RPBE": 0.19}}, "top_above_the_free_molecule_eV": {"covered": {"rev-vdW-DF2": -1.89, "r²SCAN+rVV10": -2.1, "optB88-vdW": -2.03, "RPBE": -0.95, "range": "1.15 eV, 66% of their mean size (0.21 eV without RPBE)", "signs": "agree"}, "clean": {"rev-vdW-DF2": -2.59, "r²SCAN+rVV10": -3.14, "optB88-vdW": -2.71, "RPBE": -1.54}}, "rates": {"about": "By transition-state theory, at kT/h over the highest in free energy of the top and the two sides, with no tunnelling, diffusion or count of equivalent paths. Where two fragments meet, a constant is per site, and is to be multiplied by both coverages. The adsorbate's atoms vibrate harmonically on a rigid slab, with imaginary modes and those under 50 cm⁻¹ raised to that, which understates the entropy of what is loosely bound. They leave out the layer's own vibrations and the entropy of its arrangements. The products apart have no energy here, so no rise to them is counted.", "°C": [200, 300, 400], "forward": {"rev-vdW-DF2_zero_point_change_to_the_top_eV": 0.0, "rev-vdW-DF2_prefactor_over_the_top_at_300_°C_per_s": "1.9e+12", "log10_rate_constant_per_s": {"rev-vdW-DF2": [12.2, 12.2, 12.2], "r²SCAN+rVV10": [12.8, 12.7, 12.6], "optB88-vdW": [12.1, 12.1, 12.1], "RPBE": [12.5, 12.4, 12.4], "range": [0.7, 0.6, 0.5], "range_without_RPBE": [0.7, 0.6, 0.5]}}, "from_the_gas": {"about": "Of an ideal gas that is trapped at every collision, and then either leaves or takes this step, on 15 sites a nm².", "collisions_per_site_and_s_at_10_Pa": [5800.0, 5300.0, 4900.0], "log10_chance_per_collision": {"rev-vdW-DF2": [0.0, 0.0, 0.0], "r²SCAN+rVV10": [0.0, 0.0, 0.0], "optB88-vdW": [0.0, 0.0, 0.0], "RPBE": [0.0, 0.0, 0.0], "range": [0.0, 0.0, 0.0], "range_without_RPBE": [0.0, 0.0, 0.0]}}}, "in_rev-vdW-DF2": {"apart": {"MoF5*": "Mo to 2 Si; F to 1 Si", "F*": "F to 1 Si"}, "along_the_path": {"top": {"eV_against_the_top_on_the_structures_mesh": 0.0, "parting_Mo1–F3_Å": 2.74, "bonded": "Mo to 2 Si; F to 1 Si"}, "after": {"eV_against_the_top_on_the_structures_mesh": -0.04, "parting_Mo1–F3_Å": 3.11, "bonded": "Mo to 2 Si; F to 1 Si"}}, "at_the_top": {"bonds_to_the_slab_Å": {"Mo1–Si(l)": [2.54, 2.61], "F3–Si(l)": [1.66]}, "own_bonds_Å": {"Mo1–F2": 1.91, "Mo1–F4": 1.88, "Mo1–F5": 1.9, "Mo1–F6": 1.88}, "bader_charge_e": -1.19, "bader_charges_e": {"Mo1": 2.09, "F2": -0.59, "F3": -0.84, "F4": -0.6, "F5": -0.64, "F6": -0.6}, "work_function_eV": {"the_layer_alone": 4.62, "with_it": 5.56}, "moment_of_the_cell_μB": 0.58, "wavenumbers_cm-1": "4 26 56 61 100 119 145 158 179 194 204 228 276 556 566 594 610 638", "structure_Å": "Mo1 0.00 0.00 4.17; F2 0.93 0.05 5.83; F3 -2.62 0.18 4.92; F4 -0.51 1.80 4.27; F5 1.73 0.20 3.39; F6 -0.57 -1.71 4.67; Si(l) -2.45 0.04 3.28; Si(l) -0.47 -0.75 1.79"}}, "notes": ["Where a top lies below the reactants or the products, the barrier is only the rise to the higher of those."], "doubts": ["Some of these results are doubtful; see the notes after them."], "notes_on_the_results": {"doubts": ["MoF5* moves distant atoms of the slab or the layer by up to 0.58 Å, so its energy may include a change of the face itself.", "In rev-vdW-DF2 3 of 5 starts of MoF5* didn't stay as they were. The lowest of those became MoF4* + F*, 0.78 eV below the given state, which may be short-lived.", "In MoF5* one Mo–F bond is 2.48 Å, against another's 1.88, so that ligand has nearly left.", "F* moves distant atoms of the slab or the layer by up to 0.57 Å, so its energy may include a change of the face itself.", "The top moves distant atoms of the slab or the layer by up to 0.6 Å, so its energy may include a change of the face itself.", "The top is taken against the reactant's rearranged layer too."]}, "run_times": ["a search for a fragment's layers with the learned potential PET-MAD (113 atoms): 2,237 s on 16 vCPUs (AMD EPYC).", "anneals by molecular dynamics, and relaxations with a learned potential, and not DFT (105 atoms): 147 s on one shared H100.", "relaxations with a learned potential, and not DFT (105 atoms): 1 s on one shared H100.", "rev-vdW-DF2 relaxation of a slab in our DFT code, 5 runs (105 atoms): 83 to 155 s each on 16 vCPUs (AMD EPYC).", "rev-vdW-DF2 single point on a slab in our DFT code, with a search for lower electronic states, 5 runs (105 atoms): 18 to 269 s each on 16 vCPUs (AMD EPYC, Intel Xeon).", "a search for a fragment's poses with the learned potential PET-MAD (111 atoms): 1,386 s on 16 vCPUs (Intel Xeon).", "a search for a step's saddles with the learned potential PET-MAD (111 atoms): 1,893 s on 16 vCPUs (AMD EPYC).", "rev-vdW-DF2 search for a saddle and its ends in our DFT code, with the learned potential PET-MAD choosing the steps (111 atoms): 10,713 s on 16 vCPUs (Intel Xeon).", "r²SCAN+rVV10 single point on a slab in our DFT code, with a search for lower electronic states, 2 runs (105 atoms): 95 to 304 s each on 16 vCPUs (AMD EPYC, Intel Xeon).", "optB88-vdW single point on a slab in our DFT code, with a search for lower electronic states, 2 runs (105 atoms): 37 to 120 s each on 16 vCPUs (AMD EPYC, Intel Xeon).", "RPBE single point on a slab in our DFT code, with a search for lower electronic states, 2 runs (105 atoms): 45 to 66 s each on 16 vCPUs (Intel Xeon).", "rev-vdW-DF2 single point on a slab in our DFT code, with a search for lower electronic states (111 atoms): 221 s on 32 vCPUs (AMD EPYC).", "r²SCAN+rVV10 single point on a slab in our DFT code, with a search for lower electronic states (111 atoms): 325 s on 32 vCPUs (AMD EPYC).", "optB88-vdW single point on a slab in our DFT code, with a search for lower electronic states (111 atoms): 203 s on 32 vCPUs (AMD EPYC).", "RPBE single point on a slab in our DFT code, with a search for lower electronic states (111 atoms): 145 s on 32 vCPUs (AMD EPYC).", "rev-vdW-DF2 force constants of an adsorbate by finite differences in our DFT code (111 atoms): 1,455 s on 16 vCPUs (Intel Xeon)."]}